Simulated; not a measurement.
{"formula": "MnRhAsO", "space_group": "P4/nmm", "property": "magnetic ground state among collinear orders", "method": {"name": "r²SCAN+rVV10", "program": "dft", "known_error": "On metals of V to Ni other than oxides and halides in our tests, it told rightly whether a magnet has a net moment or is an antiferromagnet in 82 of 96, made strong magnets' net moments 14% too large on average, and gave moments to 13 of 22 that have no magnetic order. Its competing phases and elements may have used any of our builds. Put on one zero, their energies agreed within 0.13 meV per atom in nine of ten, but about one magnetic run in fifty ended in another state."}, "notes": ["The moments are spins alone, and a site's is that within a sphere whose radius is about 0.4 of its atom's shortest bond.", "Plain r²SCAN's moments in the antiferromagnetic metals that we tested were about right where the measured ones are large, but 1 to 2 μB too high where those are about 2 μB or less. Plain r²SCAN also gives moments, small or large, to many metals that have no magnetic order."], "caution": "Some of these results are doubtful; see the notes after them.", "structure": {"origin_choice": 2, "cell": {"a": 3.946, "c": 8.81}, "sites": [["Mn", "2c", 0.25, 0.25, 0.5467], ["Rh", "2a", 0.75, 0.25, 0], ["As", "2c", 0.25, 0.25, 0.844], ["O", "2b", 0.75, 0.25, 0.5]], "relaxed_in": "r²SCAN+rVV10", "starting_structure": "a calculated one from the Open Quantum Materials Database"}, "values": {"magnetic_order": "antiferromagnetic", "kind_of_order_is_decided_in_this_method": true, "net_moment_μB_per_formula_unit": 0.0, "site_moments_μB": {"Mn": [3.73, -3.73]}, "list_of_orders": [{"order": "the ground state's order (spins opposed in all of the Mn–Mn pairs at 2.91 Å, none at 3.95 Å and all at 8.46 Å)", "energy_meV_per_magnetic_atom": -81}, {"order": "spins opposed in all of the Mn–Mn pairs at 2.91 Å, none at 3.95 Å and none at 8.46 Å", "energy_meV_per_magnetic_atom": -58}, {"order": "spins opposed in none of the Mn–Mn pairs at 2.91 Å, none at 3.95 Å and all at 8.46 Å", "energy_meV_per_magnetic_atom": -24}, {"order": "parallel spins", "energy_meV_per_magnetic_atom": 0}, {"order": "spins opposed in half of the Mn–Mn pairs at 2.91 Å, all at 3.95 Å and half at 8.46 Å", "energy_meV_per_magnetic_atom": 79}]}, "ground_state": {"method": "r²SCAN+rVV10", "program": "dft", "energy_above_hull_meV_per_atom": 125}, "notes_on_the_results": {"notes": ["By their coarse meshes of k-points, the list's energies can be several meV off.", "The crystal's relaxation moved far from the starting structure.", "The crystal's strongest bonds, judged by their lengths, formed layers before its relaxation, and now form a three-dimensional network.", "Spins are opposed in all of the Mn–Mn pairs at 2.91 Å and in none at 3.95 Å. The spins form alternating (100) layers, 2.0 Å apart. The pairs that O bridges at over 140° are Mn–O–Mn at 3.95 Å (156°), all parallel.", "This is the lowest state found from 18 collinear starts. The list's distances and energies, per Mn, are from rougher runs with fewer k-points, on one structure close to the final one. With the two compared states relaxed and with the full k-points, this state lies 69 meV per Mn below parallel spins. The list leaves out further states, from +26 up."]}}